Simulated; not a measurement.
{"molecule": "P(OH)", "what": "The cross section and rate for the ionisation of hydroxophosphorus by electrons, with its polarisability, in the gas", "formula": "HOP", "ligands": {"OH": "hydroxo"}, "about": "Each species is calculated as one molecule in vacuum, in its lowest form found. Molecules are chosen to fill series, and some have never been made.", "series": ["The ions of M(OH), in the gas", "The ions of PX, in the gas", "The ions of POₙ(OH), in the gas", "The ions of PHₙ(OH), in the gas", "The ions of P(OH)ₙ, in the gas"], "method": {"structure": "The lowest form found of the neutral, a triplet, from starts that the learned potential OrbMol-v2 proposed. It was relaxed in ωB97X-D3(BJ), in PySCF.", "cross_section": "The binary-encounter-Bethe (BEB) model of Kim and Rudd (Phys. Rev. A 50, 3954), a formula with no fitted constant, on the binding and kinetic energies of Hartree–Fock orbitals from PySCF 2.15.1. Those are in def2-TZVP. The level with the largest share (96%) of the orbital that ωB97X-D3(BJ)'s ion lacks is moved to ωB97M-V's vertical ionisation energy, as is any that lies above that, and the others keep Hartree–Fock's energies, which are often too deep. The rates depend strongly on those levels, so they're rougher than the peak. It's the total over all the ions that a collision gives, but leaves out excitation followed by autoionisation. Orbitals of like energies are listed together. Atoms beyond Ne have that basis uncontracted, and SBKJC core potentials, after Huo and Kim (Chem. Phys. Lett. 319, 576). Ionisation from those cores is left out.", "on_G₀W₀'s_levels": "The same sum, on ωB97X-D3(BJ)'s orbitals in that basis, with their binding energies from PySCF's G₀W₀ (density-fitted, by analytic continuation), and with no level moved. Each estimates a band of the photoelectron spectrum, without spin–orbit coupling, though beyond about 20 eV a real band often breaks up into satellites. Levels that DFT puts deeper than 40 eV only keep DFT's energies, and are marked so. A level's make-up is Löwdin's, in the free atoms' orbitals. Each spin has levels of its own, which only roughly stand for the ion's multiplets.", "dipole_and_polarisability": "ωB97M-V without its VV10 term, in PySCF, with all electrons in x2c-TZVPPall and diffuse functions. The polarisability is the electronic part alone, from the dipole in small static fields."}, "checks_against_measurements": ["On 13 measured peak cross sections of main-group molecules (etchants, CO2 and halides of Si, Ga, Ge and Sn), BEB on Hartree–Fock's levels is off by a mean of 1.54 Å² (20.6%), and it misses the limits that were set beforehand (20% in values, 50% in their differences, and 85% of those with the right sign). Its mean signed error is -9.8%, and its largest is 3.71 Å². Its differences between related molecules are 38% off, and 10 of the 11 that are clearly not zero have the right sign. On those 13, BEB on G₀W₀'s levels is off by 22.7%, and misses the limits too. On 7 more (alcohols, oxides of nitrogen and C2H2), which are too few to judge, the two are off by 12.5% and 20.6%, or 16.1% and 19.5% with a rough value for SiMe4.", "The rates, and the cross sections away from the peak, aren't checked.", "On 240 measured photoelectron bands up to 20 eV, of 50 small closed-shell molecules with no metal (matched in order), G₀W₀ is off by a mean of 0.24 eV (1.6%) and at most 1.0 eV, which passes the limit of 3% that was set beforehand. On 58 measured first bands of closed shells, many with heavy atoms, G₀W₀ is off by a mean of 0.15 eV (1.3%) and at most 0.5 eV, which passes the limit of 3% that was set beforehand. Radicals' aren't checked.", "On 16 measured polarisabilities (of hydrides, halides, three metallocenes and OsO4), ωB97M-V is off by a mean of 0.31 Å³ (3.6%), which passes the limit of 6% that was set beforehand, as do its trends. It had no case like this one, so this counts as unchecked."], "vertical_ionisation_energy_eV": {"ωB97M-V": 8.51, "PBE0-D3(BJ)": 8.76, "r²SCAN-D4": 8.78, "B2GP-PLYP-D3(BJ)": 8.61, "CCSD(T)": 8.64}, "Hartree–Fock_orbitals_[binding_eV,kinetic_eV,electrons]": [[9.3, 24.9, 1, "moved to the ionisation energy"], [9.8, 21.1, 1], [12.9, 26.1, 1], [14.5, 54.7, 1], [15.2, 43.5, 1], [16.2, 53.9, 1], [16.6, 50.1, 1], [18.4, 46.1, 1], [21.0, 41.6, 1], [23.1, 29.8, 1], [37.5, 69.6, 2], [560.3, 794.4, 2]], "BEB_cross_section_Å²": {"10 eV": 0.188, "12 eV": 0.589, "15 eV": 1.19, "20 eV": 2.27, "30 eV": 3.83, "50 eV": 5.01, "70 eV": 5.23, "100 eV": 5.05, "200 eV": 3.98, "500 eV": 2.33, "1000 eV": 1.41}, "its_peak": {"eV": 70, "Å²": 5.23}, "BEB_rate_coefficient_for_Maxwellian_electrons_m³_per_s": {"kT = 2 eV": {"value": 2.8e-16, "with_the_methods'_highest_and_lowest_ionisation_energies": [2.5e-16, 2.8e-16]}, "kT = 3 eV": {"value": 1.7e-15, "with_the_methods'_highest_and_lowest_ionisation_energies": [1.6e-15, 1.7e-15]}, "kT = 5 eV": {"value": 9.1e-15, "with_the_methods'_highest_and_lowest_ionisation_energies": [8.7e-15, 9.1e-15]}, "kT = 10 eV": {"value": 4.1e-14, "with_the_methods'_highest_and_lowest_ionisation_energies": [4e-14, 4.1e-14]}}, "on_G₀W₀'s_levels": {"G₀W₀_levels_[binding_eV,kinetic_eV,electrons,make-up]": [[8.7, 26.8, 1, "82% P 3p"], [9.3, 21.9, 1, "90% P 3p"], [12.8, 35.5, 1, "39% O 2p, 37% P 3s"], [13.4, 53.8, 1, "88% O 2p"], [14.1, 45.2, 1, "58% O 2p, 20% P 3p"], [14.3, 52.7, 1, "82% O 2p"], [15.5, 46.2, 1, "57% O 2p, 21% P 3s"], [16.8, 44.1, 1, "49% O 2p, 22% P 3s"], [20.0, 39.6, 1, "59% O 2p, 27% P 3s"], [20.7, 32.3, 1, "45% O 2p, 45% P 3s"], [32.5, 69.9, 2, "71% O 2s"], [524.0, 793.8, 2, "100% O 1s", "DFT's"]], "BEB_cross_section_Å²": {"10 eV": 0.205, "12 eV": 0.611, "15 eV": 1.27, "20 eV": 2.47, "30 eV": 4.15, "50 eV": 5.42, "70 eV": 5.64, "100 eV": 5.44, "200 eV": 4.28, "500 eV": 2.5, "1000 eV": 1.51}, "its_peak": {"eV": 70, "Å²": 5.64}, "BEB_rate_coefficient_for_Maxwellian_electrons_m³_per_s": {"kT = 2 eV": 2.9e-16, "kT = 3 eV": 1.8e-15, "kT = 5 eV": 9.8e-15, "kT = 10 eV": 4.4e-14}, "agreement": "Its first level, at 8.71 eV, is 2% above ωB97M-V's vertical ionisation energy. Its peak is 8% above that on Hartree–Fock's levels, and its rate at kT = 3 eV is 6% above theirs."}, "in_ωB97M-V": {"dipole_moment_D": 1.55, "mean_polarisability_Å³": 4.83}, "atoms_in_ωB97X-D3(BJ)_Å": "P 0.000 0.000 0.000; O -0.479 0.739 -1.379; H -0.358 1.695 -1.394", "run_times": ["ωB97X-D3(BJ) relaxations of a neutral species, with its vibrations, and its single points in four functionals and with spin–orbit coupling, and its ions at that structure, its Hartree–Fock orbitals and its dipole in small fields, in PySCF (3 atoms): 59 s on 4 vCPUs (AMD EPYC).", "ωB97X-D3(BJ) single points of a neutral and its cation, with the neutral's Hartree–Fock orbitals and G0W0 levels, in PySCF (3 atoms): 12 s on 4 vCPUs (AMD EPYC)."]}